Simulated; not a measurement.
{"formula": "Mn5GaSe8", "space_group": "F-43m", "property": "surface energy and work function", "of": {"face": "(1 1 1)", "terminations": ["Mn, with Ga at 0.83 Å beneath it as cut", "Mn, with 3 Se at 0.83 Å beneath it as cut"]}, "method": {"name": "r²SCAN on a slab", "program": "dft", "known_error": "In our r²SCAN tests on four faces of Fe and Ni, work functions were 0.25 to 1.0 eV too low, and Fe's mean surface energy matched measurement; other magnets' are untested."}, "notes": ["The slab was started in the crystal's magnetic order, and no other was tried at the face.", "The surface stress is rough: in our test on one face of a metal, it went from 0.8 to 1.9 N/m with the mesh and the thickness.", "The moments are sizes, for each element's outermost atoms, however deep those lie. Each is within a sphere whose radius is about 0.4 of its atom's shortest bond, so a change in that bond at the face changes the value by that alone.", "The cut breaks 8.0 Mn–Se (2.48 to 2.57 Å) and 2.0 Ga–Se (2.46 Å) bonds per nm², for the two new faces together.", "The slab's two sides differ, so its energy and stress are their means, and any pair of numbers is in the order of the terminations.", "The slab is bare and stoichiometric. A learned potential (PET-OMat) chose its cut and starting positions, from which r²SCAN relaxed it, with its middle held. A reconstruction may have been missed, and no other thickness was tried.", "The remaining notes are on the crystal's structure and ground state.", "Without a U, r²SCAN can turn an insulating sulfide or selenide with moments into a metal, as r²SCAN did GaV₄S₈ in our tests, though most such metals had no gap in HSE06 either.", "r²SCAN can give a metal moments that are too large, or that the real one lacks, and can choose the wrong order.", "r²SCAN's large moments on Mn made several metals' volumes over 5% too large in our tests."], "caution": "Some of these results are doubtful; see the notes after them.", "structure": {"cell": {"a": 10.745}, "sites": [["Mn", "4a", 0, 0, 0], ["Mn", "16e", 0.6279, 0.6279, 0.6279], ["Ga", "4c", 0.25, 0.25, 0.25], ["Se", "16e", 0.3824, 0.3824, 0.3824], ["Se", "16e", 0.8667, 0.8667, 0.8667]], "relaxed_in": "r²SCAN", "starting_structure": "a calculated one from the Alexandria database", "slab": {"atoms": 28, "thickness_A": 12.4, "surface_cell": {"a": 7.6, "b": 7.6, "gamma": 120.0}}}, "values": {"mean_surface_energy_J_per_m2": 0.68, "work_function_eV": [4.08, 5.85], "mean_tensile_surface_stress_averaged_over_directions_N_per_m": 0.5, "outer_atoms_move_out_from_slab_middle_A": [{"Mn": -0.64}, {"Mn": -1.59}], "moment_within_spheres_of_topmost_atoms_μB": [{"Mn": 4.15}, {"Mn": 4.15}], "their_moment_within_spheres_in_the_crystal_μB": [{"Mn": 4.02}, {"Mn": 4.1}]}, "ground_state": {"method": "r²SCAN", "program": "dft", "energy_above_hull_meV_per_atom": 32, "magnetic_order": "ferrimagnetic"}, "notes_on_the_results": {"notes": ["Relaxing moves Mn atoms by up to 1.6 Å, so the values are of a face that has rearranged, and may no longer end as it was cut.", "Another cut of this face gives 0.54 J/m², as the mean of its two sides.", "The remaining notes are on the crystal's structure and ground state.", "The Mn ions lie on a symmetry axis and, by a rough count from the net moment, may have their d level partly filled, and no run started from a Jahn–Teller distortion that alternates from ion to ion. So r²SCAN could have missed a gap that needs such a distortion, or an order of the orbitals or charges."]}, "run_times": {"this_property": ["The learned potential PET-OMat, first guess at the structure, which DFT may not use (14 atoms): 11 s on 4 vCPUs (AMD EPYC).", "The learned potential PET-OMat, screening and relaxations of candidate slabs, 3 runs (at most 96 atoms): from 98 s (1 face) to 5.7 min (7 faces) on 16 vCPUs, summing to 9.8 min.", "r²SCAN relaxation in a fixed cell, 6 runs (spin-polarised, cell with vacuum): from 70 s (28 atoms, 25 k-points, 7 steps) to 20 min (56 atoms, 15 k-points, 20 steps) on 16 vCPUs, summing to 41 min.", "r²SCAN single point, 11 runs (spin-polarised): from 43 s (28 atoms, 64 k-points, cell with vacuum) to 8.5 min (56 atoms, 40 k-points, cell with vacuum) on 16 vCPUs (AMD EPYC), summing to 40 min.", "Together these used 24 vCPU-hours.", "These runs were for 6 cuts of its faces together."]}}